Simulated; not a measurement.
{"step": "SiH3SiH2SiH2* → SiH3SiH2* + SiH2*", "face": "TaSi₂(10-12)", "about": "Part of a network of reactions for the thermal atomic layer deposition of TaSi2 on itself. The slab was cut from the crystal at rev-vdW-DF2's lattice (a = 4.800, c = 6.586 Å), and is 7.6 Å thick, with its lowest 52% of atoms held and Si outermost. In rev-vdW-DF2 it had the lowest surface energy of 24 endings of 6 low-index faces that aren't polar, each in its smallest cell, at chemical potentials midway between those of the film's equilibria with its two neighbouring solids. In rev-vdW-DF2's tests of this slab with Cl, CO and an adatom, a finer k-mesh than the energies' moved an energy of adsorption by up to 0.009 eV (0.6%), a wider cell (where the site was the same) by 0.01 eV (0.7%), and more held layers by 0.06 eV (3.8%), where the percentages are of those energies' mean size.", "method": "Plane-wave PAW DFT in our DFT code. rev-vdW-DF2 made the structures and vibrations, from starts that learned potentials proposed, and r²SCAN+rVV10, optB88-vdW and RPBE are single points on those structures. optB88-vdW is close kin to rev-vdW-DF2, so their agreement shows little, and RPBE has no dispersion, so it binds large fragments too weakly. A star marks what is adsorbed. Each fragment is alone in its cell on a clean face, where a film that grows is crowded and rough. Energies are electronic, with no zero-point energy unless they say so. The slab is Ta27Si60, with its lowest 45 atoms held, in a cell of 1.53 nm² by 25 Å, with a dipole correction. Its k-mesh is 2×2 shifted for structures and 3×3 shifted for energies, which are extrapolated from a Gaussian smearing of 0.2 eV. Each energy had a search for lower electronic states. rev-vdW-DF2's also tested for a magnet, and the other methods have spin only where it found one. Wavenumbers are with the slab held still, so by the reduced mass the stretch of a bond to one of its atoms is too low, by up to about half where that atom is much the lighter. Reactants and products are each at their lowest found, and apart, from runs that aren't among those timed here. Atoms count as bonded within 1.22 times the sum of their covalent radii plus 0.1 Å, and hollows of different stacking aren't told apart.", "search": "The learned potential PET-MAD began 18 scans and 40 guesses with the bonds half made, and refined the lowest, which it also tried at 24 other places. Another learned potential climbed from 32 copies of the lowest tops. DFT tried 3 of the lowest paths, and a lower one may exist. Moves between sites and conformers are taken to be faster than the step. One calculator jumped between all these structures, which is the likely cause of any warning on its trajectory's energy.", "known_errors": ["Against 15 barriers of small molecules on Ru, Rh, Ir and NiAl, derived from measurements (three are those of functionals that match molecular beams, one of them RPBE), the mean absolute error was 0.41 eV (46% of the mean size) in rev-vdW-DF2, 0.50 (55%) in r²SCAN+rVV10, 0.35 (39%) in optB88-vdW and 0.16 (18%) in RPBE. On average rev-vdW-DF2 put the 7 from the gas 0.56 eV (77%) too low, the 5 splittings on the surface 0.29 eV (31%) too low and the 3 recombinations 0.28 eV (22%) too high. In rev-vdW-DF2, 29 differences between them of over 0.2 eV (0.87 on average) were 58% off, and 86% had the right sign. So rev-vdW-DF2 missed our pass mark (0.2 eV and 25%, with differences under 50% off and 85% right in sign). RPBE met it. Trends between faces are barely tested. No measured case had a halogen, a precursor or a large ligand, or was on Mo or a silicide.", "A random 162 steps were searched again on PET-MAD alone, about three times as hard and from another seed. In rev-vdW-DF2 its top was over 0.1 eV lower (about 14% of a typical barrier) in 24, and that much higher in 11. Only 10 of the lower ones were converged saddles that lead to the products, and those were at most 0.5 eV lower.", "As a test of the program alone, VASP made r²SCAN+rVV10 single points on the same structures for 1099 steps of smaller fragments without spin. Its barriers differed from our DFT code's by a mean 0.004 eV (0.6% of their mean size), and by at most 0.03."], "outcome": "The top is a saddle that was converged on DFT's forces, with a negative curvature along its mode. DFT relaxations from its two sides gave the structures before and after it. Those could stop at 0.05 eV/Å, so either may be a shelf and no true minimum.", "top_above_the_reactants_eV": {"rev-vdW-DF2": 0.55, "r²SCAN+rVV10": 0.58, "optB88-vdW": 0.68, "RPBE": 0.59, "range": "0.13 eV, 22% of their mean size (0.13 eV without RPBE)"}, "reaction_energy_eV": {"rev-vdW-DF2": -0.62, "r²SCAN+rVV10": -0.72, "optB88-vdW": -0.32, "RPBE": -0.49, "range": "0.40 eV, 74% of their mean size (0.40 eV without RPBE)", "signs": "agree"}, "rates": {"about": "By transition-state theory, at kT/h over the highest in free energy of the top and the two sides, with no tunnelling, diffusion or count of equivalent paths. Where two fragments meet, a constant is per site, and is to be multiplied by both coverages. The adsorbate's atoms vibrate harmonically on a rigid slab, with imaginary modes and those under 50 cm⁻¹ raised to that, which understates the entropy of what is loosely bound.", "°C": [200, 300, 400], "forward": {"rev-vdW-DF2_zero_point_change_to_the_top_eV": -0.05, "rev-vdW-DF2_prefactor_over_the_top_at_300_°C_per_s": "8.3e+12", "log10_rate_constant_per_s": {"rev-vdW-DF2": [7.5, 8.5, 9.2], "r²SCAN+rVV10": [7.2, 8.3, 9.0], "optB88-vdW": [6.2, 7.4, 8.3], "RPBE": [7.1, 8.2, 8.9], "range": [1.3, 1.1, 0.9], "range_without_RPBE": [1.3, 1.1, 0.9]}}, "backward": {"rev-vdW-DF2_zero_point_change_to_the_top_eV": 0.02, "rev-vdW-DF2_prefactor_over_the_top_at_300_°C_per_s": "1.7e+13", "log10_rate_constant_per_s": {"rev-vdW-DF2": [0.5, 2.7, 4.3], "r²SCAN+rVV10": [-1.0, 1.5, 3.3], "optB88-vdW": [2.3, 4.2, 5.6], "RPBE": [1.5, 3.5, 5.0], "range": [3.3, 2.7, 2.3], "range_without_RPBE": [3.3, 2.7, 2.3]}}}, "in_rev-vdW-DF2": {"apart": {"SiH3SiH2SiH2*": "Si to 1 Si and 1 Ta; H to 1 Ta (×3); Si to 1 Si and 2 Ta", "SiH2*": "Si to 2 Si and 2 Ta; H to 1 Ta", "SiH3SiH2*": "Si to 2 Si and 1 Ta; H to 1 Ta (×3); Si to 2 Si and 2 Ta"}, "along_the_path": {"before": {"eV_against_the_top_on_the_structures_mesh": -0.18, "parting_Si1–Si4_Å": 2.41, "bonded": "Si to 2 Si and 2 Ta; H to 1 Ta (×3); Si to 1 Si and 2 Ta"}, "top": {"eV_against_the_top_on_the_structures_mesh": 0.0, "parting_Si1–Si4_Å": 2.72, "bonded": "Si to 2 Si and 2 Ta; H to 1 Ta (×3); Si to 1 Si; Si to 1 Si and 2 Ta"}, "after": {"eV_against_the_top_on_the_structures_mesh": -0.26, "parting_Si1–Si4_Å": 3.48, "bonded": "Si to 1 Si and 2 Ta (×2); H to 1 Ta (×3); Si to 1 Si"}}, "at_the_top": {"bonds_to_the_slab_Å": {"Si1–Ta(s)": [2.51, 2.88], "Si1–Si(s)": [2.65, 2.75], "H2–Ta(s)": [2.01], "Si4–Si(s)": [2.52], "Si7–Si(s)": [2.67], "Si7–Ta(s)": [2.69, 2.71], "H9–Ta(s)": [1.93], "H10–Ta(s)": [1.88]}, "own_bonds_Å": {"Si1–H2": 1.62, "Si1–H3": 1.5, "Si1–Si4": 2.72, "Si4–H5": 1.5, "Si4–H6": 1.5, "Si4–Si7": 2.37, "Si7–H8": 1.5, "Si7–H9": 1.69, "Si7–H10": 1.74}, "bader_charge_e": -0.84, "bader_charges_e": {"Si1": 0.99, "Si4": 1.08, "Si7": 1.28}, "work_function_eV": {"clean": 4.94, "with_it": 4.59}, "d_band_centre_of_the_bonded_atoms_when_clean_eV": 0.62, "largest_move_of_a_slab_atom_Å": 0.24, "wavenumbers_cm-1": "157i 105 111 152 164 217 252 286 372 382 398 466 484 524 533 570 591 599 685 857 935 1163 1197 1323 1461 1476 2062 2087 2095 2121", "structure_Å": "Si1 0.00 0.00 1.15; H2 -0.85 1.34 0.82; H3 0.40 0.36 2.55; Si4 -1.92 -1.53 2.31; H5 -1.05 -2.00 3.44; H6 -2.76 -0.36 2.72; Si7 -3.39 -3.05 1.25; H8 -4.55 -3.55 2.06; H9 -2.28 -4.33 1.24; H10 -4.07 -1.55 0.70; Ta(s) -0.42 1.75 -1.10; Ta(s) 1.04 -1.09 -0.85; Si(s) 2.02 1.28 0.00; Si(s) -1.19 -2.19 -0.01; Ta(s) -3.64 -1.79 -1.12; Ta(s) -2.29 -4.63 -0.67"}}, "run_times": ["a search for a fragment's poses with the learned potential PET-MAD (97 atoms): 766 s on 16 vCPUs (AMD EPYC).", "a search for a step's saddles with the learned potential PET-MAD (97 atoms): 1,182 s on 16 vCPUs (AMD EPYC).", "rev-vdW-DF2 search for a saddle and its ends in our DFT code, with the learned potential PET-MAD choosing the steps, 2 runs (97 atoms): 516 to 880 s each on 16 vCPUs (AMD EPYC).", "rev-vdW-DF2 relaxation of a slab in our DFT code (87 atoms): 36 s on 16 vCPUs (AMD EPYC).", "rev-vdW-DF2 single point on a slab in our DFT code, with a search for lower electronic states, 3 runs (87 to 97 atoms): 24 to 487 s each on 16 vCPUs (AMD EPYC).", "r²SCAN+rVV10 single point on a slab in our DFT code, with a search for lower electronic states, 2 runs (87 to 97 atoms): 135 to 269 s each on 16 vCPUs (AMD EPYC).", "optB88-vdW single point on a slab in our DFT code, with a search for lower electronic states, 2 runs (87 to 97 atoms): 43 to 90 s each on 16 vCPUs (AMD EPYC).", "RPBE single point on a slab in our DFT code, with a search for lower electronic states, 2 runs (87 to 97 atoms): 48 to 71 s each on 16 vCPUs (AMD EPYC).", "searches for saddles and their ends with a learned potential, and not DFT (97 atoms): 29 s on one shared H100.", "rev-vdW-DF2 force constants of an adsorbate by finite differences in our DFT code, 2 runs (97 atoms): 753 to 813 s each on 16 vCPUs (AMD EPYC)."]}